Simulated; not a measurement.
{"formula": "CsHSO4", "space_group": "P2_1/c", "property": "orbital make-up of the electronic states", "method": {"name": "r²SCAN, with Löwdin's projections of the states", "program": "our DFT code", "known_error": "In our tests on 61 crystals, our DFT code and VASP agreed within 0.05 eV on a centre and 1 point on a share nine times in ten, but another choice of orbitals often changes a share by 10 to 60% of itself, and typically moves a centre by 0.1 eV, or by 0.3 for an early metal's d and 0.7 for a metal's p."}, "notes": ["Our DFT code projects the states on free atoms' orbitals, made orthogonal by Löwdin's method, and our own script averages over energy, so counts and shares are approximate.", "A shell's centre is the mean energy of the middle 80% of its filled states, over all its element's atoms, and its marks are the means around their 10% and 90% points. Its count includes its share of the bonds, so a formally empty shell has one too.", "What a shell has below the lowest energy that is counted, as in the 2s bands of N, O and F, is left out, so its count can be short.", "Energies are from the valence-band top, and states are counted down to −12 eV, or −17 for Cs 5p. A shell may have gaps between its marks, so its centre is a mean and needn't be a level. Weight in a distant band can pull a mark far out, and the centre too.", "The shares of the highest filled and the lowest empty state are means over any states that are degenerate with them. Those within 0.3 eV can differ, since a flatter band nearby can outweigh that state.", "The empty d shell of Cs isn't projected on, so the other atoms' shares take in part of that weight.", "These states are calculated without spin–orbit coupling, which would split Cs 5p.", "The remaining notes are on the crystal's structure and ground state.", "The gap in r²SCAN is typically 20 to 30% too narrow, by our tests."], "caution": "Some of these results are doubtful; see the notes after them.", "values": {"filled_shells": {"Cs 5p": {"electrons_per_atom": 6.0, "centre_eV": -5.48, "lower_mark_eV": -6.1, "upper_mark_eV": -4.5}, "H 1s": {"electrons_per_atom": 0.4, "centre_eV": -8.17, "lower_mark_eV": -10.0, "upper_mark_eV": -3.6}, "S 3p": {"electrons_per_atom": 1.3, "centre_eV": -5.87, "lower_mark_eV": -8.7, "upper_mark_eV": -3.3}, "O 2p": {"electrons_per_atom": 4.9, "centre_eV": -2.69, "lower_mark_eV": -7.0, "upper_mark_eV": -0.3}}, "shares_within_0.3_eV_of_the_valence_band_top_percent": {"O 2p": 99, "the rest": 1}, "shares_within_0.3_eV_of_the_conduction_band_bottom_percent": {"O 2p": 4, "H 1s": 4, "the rest": 91}, "shares_of_the_highest_filled_state_percent": {"O 2p": 99, "the rest": 1}, "shares_of_the_lowest_empty_state_percent": {"H 1s": 4, "O 2p": 3, "the rest": 93}}, "structure": {"cell": {"a": 8.195, "b": 5.792, "c": 11.084, "beta": 119.07}, "sites": [["Cs", "4e", 0.2143, 0.2417, 0.3464], ["H", "4e", 0.5335, 0.0096, 0.7832], ["S", "4e", 0.2555, 0.7336, 0.1019], ["O", "4e", 0.1083, 0.7376, 0.96], ["O", "4e", 0.1965, 0.7463, 0.206], ["O", "4e", 0.3717, 0.5388, 0.6167], ["O", "4e", 0.3869, 0.5397, 0.1292]], "relaxed_in": "r²SCAN", "starting_structure": "a measured one from the Crystallography Open Database"}, "ground_state": {"method": "r²SCAN", "program": "our DFT code", "energy_above_hull_meV_per_atom": 0, "magnetic_order": "none"}, "notes_on_the_results": {"notes": ["The highest energy at which Cs 5p holds most of the states is −4.70 eV, and the next band begins 0.50 eV above that.", "The rest of the states lies in shells that aren't named, such as most elements' outer s, or in no orbital, as between the atoms. At the conduction-band bottom it is so large that the named shells are a poor description. Most metals' empty p shells aren't projected on, so their neighbours' counts and shares take in part of that weight."]}, "run_times": {"this_property": ["Our DFT code, r²SCAN single point with density of states (28 atoms, 60 k-points, 420-point k-mesh for the density of states): 52 s on 16 vCPUs (AMD EPYC)."]}}